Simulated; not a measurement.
{"formula": "ScAuIn", "space_group": "P-62c", "property": "electric field gradients and quadrupole couplings", "method": {"name": "r²SCAN", "program": "dft", "known_error": "These runs use's own PAW data, which differ from the ground state's."}, "notes": ["The gradients are for atoms at rest. Vzz is the tensor's principal value of largest size. A coupling is the size of eQVzz/h, for the isotope's tabulated quadrupole moment Q (Stone, IAEA, INDC(NDS)-0833, 2021). A site's number counts its element's sites in the structure's order.", "Spin–orbit coupling is left out, which can move the gradients at and beside Au and In. In our tests it moved some heavy elements' by next to nothing, and Bi's in Bi₂Se₃ by over half."], "caution": "Some of these results are doubtful; see the notes after them.", "structure": {"cell": {"a": 7.636, "c": 7.262}, "sites": [["Sc", "6h", 0.0166, 0.4038, 0.25], ["Au", "2b", 0, 0, 0.25], ["Au", "4f", "1/3", "2/3", 0.5338], ["In", "6g", 0.7247, 0, 0]], "relaxed_in": "r²SCAN", "starting_structure": "a guess, made by putting other elements into another crystal's structure, and relaxing or resizing it with learned potentials"}, "values": {"sites": {"Sc": {"Vzz_1e21_V_per_m2": -1.66, "asymmetry": 0.99, "isotope": "45Sc", "quadrupole_coupling_size_MHz": 8.84, "highest_NQR_line_MHz": 1.7}, "Au1": {"Vzz_1e21_V_per_m2": 22.3, "asymmetry": 0.0, "Vzz_axis": "along c", "isotope": "197Au", "quadrupole_coupling_size_MHz": 295, "highest_NQR_line_MHz": 148}, "Au2": {"Vzz_1e21_V_per_m2": 7.62, "asymmetry": 0.0, "Vzz_axis": "along c (towards a neighbouring Au)", "isotope": "197Au", "quadrupole_coupling_size_MHz": 101, "highest_NQR_line_MHz": 50.4}, "In": {"Vzz_1e21_V_per_m2": 8.21, "asymmetry": 0.81, "isotope": "115In", "quadrupole_coupling_size_MHz": 153, "highest_NQR_line_MHz": 24.1}}}, "ground_state": {"method": "r²SCAN", "program": "dft", "energy_above_hull_meV_per_atom": 0, "magnetic_order": "none"}, "notes_on_the_results": {"notes": ["At Au2, a coarser mesh of k-points changes the gradient by 9%.", "By Löwdin's projections in the DFT code, Au1's d orbitals hold 9.56 electrons, and dxy + dx²−y² − (dxz + dyz)/2 − dz² is −0.01, with z along the axis of Vzz; Au2's d orbitals hold 9.56 electrons, and dxy + dx²−y² − (dxz + dyz)/2 − dz² is −0.04, with z along the axis of Vzz. These counts move charge from anions to cations, so they compare only between sites with like neighbours, and to about 0.03 electron. A positive imbalance makes Vzz more positive, but uneven p orbitals, which aren't counted, often outweigh it.", "The gradient at Au1 and Au2 is less sure than the known error says. Those of linear gold(I) were 11 to 38% too small, and those of square-planar gold(III) up to 1.9 mm/s off, most of all where the measured one is near zero.", "At Sc and In, a coarser mesh of k-points may change the gradient by up to a quarter, or by 0.04 × 10²¹ V/m² where it is small.", "Where the asymmetry is near 1, Vzz's sign and axis say little.", "The remaining notes are on the crystal's structure and ground state.", "Learned potentials relaxed some other structures of this formula and put them higher, and DFT didn't calculate them, so one may still be lower."]}, "run_times": {"this_property": ["r²SCAN single point with electric field gradients (18 atoms, 9×9×9 k-mesh): 2.1 min on 4 vCPUs (Intel Xeon).", "r²SCAN single point with electric field gradients on a coarser k-mesh as a check (18 atoms, 7×7×7 k-mesh): 92 s on 4 vCPUs (Intel Xeon).", "r²SCAN single point (18 atoms, 7×7×7 k-mesh): 37 s on 16 vCPUs (Intel Xeon).", "Together these used 25 vCPU-minutes."]}}